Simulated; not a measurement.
{"formula": "V3Cr3Sn2", "space_group": "R32", "property": "relaxed structure and formation energy", "method": {"name": "r²SCAN", "program": "dft", "known_error": "On magnetic metals in our tests, it missed measured formation enthalpies by 0.08 eV per atom and volumes by 2% on average. Its competing phases and elements may have used any of our builds. Put on one zero, their energies agreed within 0.13 meV per atom in nine of ten, but about one magnetic run in fifty ended in another state."}, "notes": ["A learned potential took the relaxation's first steps, and DFT finished it. No distortion of lower symmetry was looked for, except any that an order of spins or orbitals brings, so the crystal may be unstable against one.", "The values with spin–orbit coupling rest on a further run, with no atom moved and the spins started along c. All the others leave it out.", "The hull is built from a list of measured and predicted phases of these elements, in the same method. Most of those were relaxed by a learned potential and then loosely by DFT, which in a few left the potential's cell as it was.", "In our tests the cohesive energies of 22 transition metals missed by 0.4 eV per atom on average, and a compound carries its elements' errors in proportion.", "The states at the Fermi level are averaged over about 0.1 eV.", "Our list of phases has no other structure of this formula, so none was compared.", "r²SCAN puts the magnetic metals Cr, Fe and Co too low in energy beside many of their compounds, so one that has been made can seem unstable, most of all where that element is among its competing phases. In our tests, the formation energies of CoSb, Co₂P, Zr₂Co, HfCo₂, FeGe, FeSi and Cr₃Si lay about 0.1 to 0.2 eV per atom above measured ones, but those of Pt's alloys with Cr or Fe (CrPt₃, FePt, FePt₃ and Fe₃Pt) lay about as far below. r²SCAN puts grey tin, the reference for Sn, about 0.1 eV per atom too far below white tin, the metal (against the real difference in Mehl et al., arXiv:2010.07168). So a metal's formation energy can be about 0.1 eV too high for each Sn atom, as our fit to measured intermetallics also finds, with a wide scatter. That changes its energy above the hull only where elemental Sn is a competing phase.", "r²SCAN can give a metal moments that are too large, or that the real one lacks, and can choose the wrong order.", "r²SCAN's large moments on V or Cr made several metals' volumes over 5% too large in our tests."], "caution": "Some of these results are doubtful; see the notes after them.", "values": {"formation_energy_eV_per_atom": 0.002, "energy_above_hull_meV_per_atom": 98, "cohesive_energy_eV_per_atom": 3.87, "band_gap_eV": 0.0, "states_at_fermi_level_per_eV_per_atom": 0.34, "unenhanced_sommerfeld_coefficient_mJ_per_K2_per_mol_of_atoms": 0.81, "density_g_per_cm3": 6.95, "volume_Å3_per_atom": 16.31, "magnetic_order": "ferrimagnetic", "kind_of_order_is_decided_in_this_method": true, "net_moment_μB_per_formula_unit": 0.45, "formation_energy_with_spin_orbit_eV_per_atom": 0.002, "band_gap_with_spin_orbit_eV": 0.0, "states_at_fermi_level_with_spin_orbit_per_eV_per_atom": 0.35, "dimensions_of_bonding": 3, "is_polar": false, "nearest_neighbours_Å": {"V–Cr": 2.54, "V–Sn": 2.82}, "neighbours": {"V": "6 Cr (2 at 2.54 and 4 at 3.12 Å), 4 Sn (2 at 2.82 and 2 at 2.85 Å) and 4 V (2 at 3.08 and 2 at 3.11 Å)", "Cr": "6 V (2 at 2.54 and 4 at 3.12 Å), 4 Sn (2 at 2.82 and 2 at 2.85 Å) and 4 Cr (2 at 3.07 and 2 at 3.12 Å)", "Sn": "6 V (3 at 2.82 and 3 at 2.85 Å) and 6 Cr (3 at 2.82 and 3 at 2.85 Å) [icosahedron]"}, "lowest_mixture_of_other_formulas": [{"formula": "V2Sn", "space_group": "I4/mmm", "share_of_atoms": 0.562, "formation_energy_eV_per_atom": -0.17, "structure_is_from": "OQMD"}, {"formula": "Cr", "share_of_atoms": 0.375}, {"formula": "Sn", "share_of_atoms": 0.062}], "energy_above_that_mixture_meV_per_atom": 98}, "structure": {"cell": {"a": 7.178, "c": 8.773}, "sites": [["V", "9d", 0.7526, 0, 0], ["Cr", "9e", 0.2468, 0, 0.5], ["Sn", "6c", 0, 0, 0.2496]], "relaxed_in": "r²SCAN", "before_relaxation": {"source": "a guess, made by putting other elements into a structure that a learned potential had relaxed, and scaling its cell", "space_group": "R32", "cell": {"a": 6.785, "c": 8.324}, "sites": [["V", "9d", 0.7488, 0, 0], ["Cr", "9e", 0.2497, 0, 0.5], ["Sn", "6c", 0, 0, 0.2512]]}}, "notes_on_the_results": {"notes": ["The formation energy is relative to bcc V, antiferromagnetic bcc Cr and grey Sn.", "A non-collinear magnetic order, of which none was calculated, is likely to be lower.", "In its magnetic order, a distortion strains the crystal by up to 0.8% and shifts atoms by up to 0.07 Å, which is averaged out in the structure that is given."]}, "run_times": {"relaxation_and_ground_state": ["The learned potential PET-OMat, first guess at the structure, which DFT may not use (8 atoms): 9 s on 4 vCPUs (AMD EPYC).", "r²SCAN single point, 5 runs (8 atoms, spin-polarised): from 33 s (108 k-points) to 2.3 min (432 k-points, light settings) on 4 vCPUs (AMD EPYC), summing to 8.8 min.", "r²SCAN relaxation, 3 runs (8 atoms, spin-polarised): from 41 s (320 k-points, 10 steps) to 43 s (500 k-points, 12 steps) on 16 vCPUs (AMD EPYC), summing to 2.1 min.", "r²SCAN single point, 6 runs (8 atoms): from 16 s (500 k-points, light settings) to 53 s (686 k-points, spin-polarised) on 4 vCPUs (AMD EPYC), summing to 2.9 min.", "r²SCAN single point, 21 runs (spin-polarised): from 13 s (16 atoms, 6×6×6 k-mesh, light settings) to 37 s (8 atoms, 700 k-points) on 16 vCPUs (AMD EPYC), summing to 8.4 min.", "r²SCAN single point with band energies (8 atoms, 700 k-points, bands at 438 k-points, spin-polarised): 43 s on 16 vCPUs (AMD EPYC).", "r²SCAN single point with density of states (8 atoms, 128 k-points, 1,024-point k-mesh for the density of states, spin-polarised): 22 s on 16 vCPUs (AMD EPYC).", "r²SCAN+SOC single point with density of states (8 atoms, 128 k-points, 1,024-point k-mesh for the density of states): 75 s on 16 vCPUs (AMD EPYC).", "Together these used 4.2 vCPU-hours."]}}